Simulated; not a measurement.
{"formula": "InIrSe3", "space_group": "C2", "property": "electric field gradients and quadrupole couplings", "method": {"name": "r²SCAN+rVV10", "program": "dft", "known_error": "These runs use's own PAW data, which differ from the ground state's."}, "notes": ["The gradients are for atoms at rest. Vzz is the tensor's principal value of largest size. A coupling is the size of eQVzz/h, for the isotope's tabulated quadrupole moment Q (Stone, IAEA, INDC(NDS)-0833, 2021). A site's number counts its element's sites in the structure's order.", "Spin–orbit coupling is left out, which can move the gradients at and beside In and Ir. In our tests it moved some heavy elements' by next to nothing, and Bi's in Bi₂Se₃ by over half.", "The remaining notes are on the crystal's structure and ground state.", "The ground state's two gaps alone don't show whether spin–orbit coupling has inverted the bands."], "caution": "Some of these results are doubtful; see the notes after them.", "structure": {"cell": {"a": 6.529, "b": 11.382, "c": 6.728, "beta": 108.92}, "sites": [["In", "2a", 0, 0, 0], ["In", "2b", 0, 0.8531, 0.5], ["Ir", "2a", 0, 0.3427, 0], ["Ir", "2a", 0, 0.6808, 0], ["Se", "4c", 0.2164, 0.5055, 0.2134], ["Se", "4c", 0.2444, 0.693, 0.7832], ["Se", "4c", 0.2462, 0.3245, 0.7799]], "relaxed_in": "r²SCAN+rVV10", "starting_structure": "a calculated one from the Alexandria database"}, "values": {"sites": {"In1": {"Vzz_1e21_V_per_m2": -9.47, "asymmetry": 0.17, "isotope": "115In", "quadrupole_coupling_size_MHz": 177, "highest_NQR_line_MHz": 29.4}, "In2": {"Vzz_1e21_V_per_m2": 9.78, "asymmetry": 0.69, "isotope": "115In", "quadrupole_coupling_size_MHz": 183, "highest_NQR_line_MHz": 29.2}, "Ir1": {"Vzz_1e21_V_per_m2": 16.6, "asymmetry": 0.12, "Vzz_axis": "at 78° to its shortest bond (to Se)", "isotope": "191Ir", "quadrupole_coupling_size_MHz": 327, "highest_NQR_line_MHz": 164}, "Ir2": {"Vzz_1e21_V_per_m2": -15.7, "asymmetry": 0.81, "Vzz_axis": "towards a neighbouring Se", "isotope": "191Ir", "quadrupole_coupling_size_MHz": 310, "highest_NQR_line_MHz": 171}, "Se1": {"Vzz_1e21_V_per_m2": -11.2, "asymmetry": 0.83}, "Se2": {"Vzz_1e21_V_per_m2": -8.37, "asymmetry": 0.71}, "Se3": {"Vzz_1e21_V_per_m2": -19.1, "asymmetry": 0.18}}}, "ground_state": {"method": "r²SCAN+rVV10", "program": "dft", "energy_above_hull_meV_per_atom": 63, "magnetic_order": "none"}, "notes_on_the_results": {"notes": ["By Löwdin's projections in the DFT code, Ir1's d orbitals hold 7.91 electrons, and dxy + dx²−y² − (dxz + dyz)/2 − dz² is +0.02, with z along the axis of Vzz; Ir2's d orbitals hold 7.93 electrons, and dxy + dx²−y² − (dxz + dyz)/2 − dz² is −0.01, with z along the axis of Vzz. These counts move charge from anions to cations, so they compare only between sites with like neighbours, and to about 0.03 electron. A positive imbalance makes Vzz more positive, but uneven p orbitals, which aren't counted, often outweigh it.", "The gradient at Ir1 and Ir2 is less sure than the known error says.", "Where the asymmetry is near 1, Vzz's sign and axis say little.", "The remaining notes are on the crystal's structure and ground state.", "In r²SCAN+rVV10, a gap as narrow as this crystal's is often half the real one, or less."]}, "run_times": {"this_property": ["r²SCAN+rVV10 single point with electric field gradients (10 atoms, 180 k-points): 73 s on 4 vCPUs (Intel Xeon).", "r²SCAN+rVV10 single point (10 atoms, 180 k-points): 28 s on 16 vCPUs (Intel Xeon).", "Together these used 12 vCPU-minutes."]}}